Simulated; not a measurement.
{"formula": "Ca2AgSb", "space_group": "P4/mmm", "property": "optical response and colour of a metal", "method": {"name": "r²SCAN+rVV10", "program": "dft", "known_error": "In our tests on 21 metals, its reflectance near 633 nm missed the measured one by 4 percentage points in the median, but by 19 to 28 in copper, TiN and AuAl₂, and in an earlier test by 38 in VN."}, "notes": ["The spectrum is that of independent particles, without local fields or spin–orbit coupling. The free electrons' damping isn't calculated, but taken as 0.1 eV. The transitions between bands are smeared by 0.1 eV, and their lifetimes, which would smooth peaks and dips, are left out.", "A reflectance is a flat surface's at normal incidence, and the colour is that of its mirror reflection in daylight. They and ε are means over polarisations. The film is free-standing and has that mean ε, and the sunlight is AM1.5G. The sphere is far smaller than the wavelength, and a value for a range is a mean over photon energy. The dip is the lowest clear local minimum from 390 to 750 nm, and its place is only rough.", "r²SCAN+rVV10 puts the filled d bands of Ag too high, so any transitions from them begin too low, in a true metal by some tenths of an eV.", "The lowest plasmon is taken as the first energy at which ε₁ rises through zero with an ε₂ under 2, or under 5 if that zero is sharp. The strongest peak of energy loss can lie far higher. Over 8 eV ε₁ often grazes zero, so the plasmon can be many eV wide, and another zero could have counted. Its energy hasn't been tested against measurement."], "values": {"unscreened_plasma_energy_of_free_electrons_eV": 2.94, "least_unscreened_plasma_energy_over_polarisations_eV": 2.64, "polarisation_of_plasmon_and_onset": "along c", "lowest_plasmon_eV": 12.1, "interband_onset_eV": null, "reflectance_percent": {"450 nm": 44, "550 nm": 39, "633 nm": 46, "650 nm": 49}, "permittivity_at_633_nm": {"ε1": -1.5, "ε2": 11}, "dip_in_reflectance": {"wavelength_nm": 530, "reflectance_percent": 39}, "interband_ε2": {"0.5 eV": 20, "0.75 eV": 17, "1 eV": 17, "1.25 eV": 26, "1.5 eV": 25, "2 eV": 10, "3 eV": 8.9, "5 eV": 5.8}, "plasmonic_quality_−ε1/ε2_at_633_nm": 0.14, "colour_CIELAB": {"L*": 70, "a*": 6, "b*": -3, "C*": 7}, "sunlight_absorbed_by_an_opaque_piece_percent": 51, "daylight_through_a_10_nm_film_percent": 40, "width_of_hyperbolic_range_eV": 0.0, "absorption_of_a_small_sphere_in_water_um2_per_um3": {"400 to 700 nm": 22, "700 to 1350 nm": 6.4}, "mean_interband_ε2_from_800_to_2500_nm": 21}, "structure": {"cell": {"a": 5.091, "c": 4.028}, "sites": [["Ca", "2e", 0, 0.5, 0.5], ["Ag", "1a", 0, 0, 0], ["Sb", "1c", 0.5, 0.5, 0]], "relaxed_in": "r²SCAN+rVV10", "starting_structure": "a calculated one from the Alexandria database"}, "ground_state": {"method": "r²SCAN+rVV10", "program": "dft", "energy_above_hull_meV_per_atom": 137, "magnetic_order": "none"}, "notes_on_the_results": {"notes": ["The free electrons' plasma energy is 2.94 eV (2.6 across c and 3.5 along c). The plasmon is given for light polarised along c, where the crystal conducts best. That polarisation's ε₁ first rises through zero at 1.04 eV, but with an ε₂ of 16 that is too damped to count as a plasmon. The lowest zero that is sharp, or has little loss, is the plasmon at 12.10 eV.", "Up to 8 eV, the mean ε₂ of the transitions between bands has local peaks of 20 at 0.6 eV and 29 at 1.4 eV. For light polarised along c, the ε₂ of the transitions between bands is already over 1 at 0.3 eV, the lowest energy that is looked at, so no onset is given. A clear window, in which it stays under 1 just above the plasmon, is looked for only where the plasmon lies under 5 eV.", "At 633 nm, depending on the polarisation, it reflects 49% across c and 42% along c, a contrast of 7 points.", "The absorption of a small sphere of it in water has no strong, clear peak between 0.5 and 5 eV, but rises to 81 μm² per μm³ by 5 eV. The sphere's plasmon needs ε₁ near −3.5 and a small ε₂.", "From 3.85 eV to 5.29 eV, ε₁ is negative for one polarisation and positive for another, and that is the widest of several such stretches. But to count as hyperbolic it has to be larger in size than ε₂ in both, and no such range is 0.05 eV wide. Within that stretch it comes nearest at 4.60 eV, where ε is −1.5 + 7.0i across c and 1.7 + 7.8i along c.", "The remaining notes are on the crystal's structure and ground state.", "Another structure of this formula, one built by analogy with a form of Ca₂AuSb, in space group Fm-3m, lies 31 meV per atom below the crystal."]}, "run_times": {"this_property": ["r²SCAN+rVV10 single point with independent-particle optics (4 atoms, 588 k-points, 294-point k-mesh for the optics, 68 bands, k·p interpolation between the k-points): 35 s on 4 vCPUs (Intel Xeon)."]}}